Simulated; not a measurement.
{"material": "amorphous Sm₀.₆Lu₀.₄O₁.₀₉N₀.₂₇ on 4H-SiC", "family": "amorphous insulators on GaN and silicon carbide", "design": {"channel": "4H-SiC", "host": "Sm", "guest": "Lu", "share": 0.4, "nitrogen": 0.2}, "what": "one periodic stack of amorphous Sm₀.₆Lu₀.₄O₁.₀₉N₀.₂₇ and 4H-SiC(0001), with two interfaces", "formula": "Lu16Sm24C120H24N14O51Si120", "method": "Quenched from the melt with the learned potential PET-MAD, and partly relaxed in r²SCAN (our DFT code) with the channel's inner planes held. The barriers use this stack's line-up, HSE06 edges for the channel, and dielectric-dependent PBE0 edges for the vibrating glass. The channel is two mirrored halves, whose backs are capped with hydrogen and face each other across a gap.", "check_against_measurements": {"summary": "Barriers for holes were compared with 18 photoemission values from three groups, mostly of simple oxides on GaN. A change of insulator within one group's values was 0.63 eV off, against 1.03 eV for predicting no change, but among the metal oxides alone it was hardly better than predicting no change. Barriers for electrons failed the same check (1.6 eV off, no better than no change), and oxynitrides, the interface's own dipole and the other properties are unchecked.", "properties": {"barrier for holes": {"bar": "missed, with an error in a change of 0.63 eV, where 0.5 was allowed and predicting no change gives 1.03", "least_change_taken_as_resolved": "0.65 eV"}}, "failed": {"barrier for electrons": "an error in a change of 1.63 eV, against a bar of 0.50 and 1.60 for predicting no change"}}, "known_limit": "Against 12 measured cases on GaN and SiC, ten of this method's conduction edges were within about 0.8 eV, as often high as low. MgO's was about 3 eV too low, and that of an oxide of Al and Ti 1.5 eV too high. So a change in the barrier for electrons between insulators was no better than predicting none. Where our DFT code holds a lanthanide's 4f shell in the core, it uses pslibrary's PAW files with an added f projector. That projector was set by agreement with VASP, so a repeat in VASP isn't wholly independent.", "caveats": ["The learned potential treated Sm as Y. DFT has Sm with its 4f shell in the core, so the edges leave out any 4f levels.", "By our own rule, a cell is partly crystallised if its cations' strongest Bragg peak is over half a perfect crystal's. Glassy ones have 0.15 to 0.4 of it, and some lie between.", "The hybrid's gaps of these glasses can miss those of real films by about 2 eV either way. Silica's is 9.9 eV against a measured 8.9 (Afanas'ev and Stesmans, 2000), and MgO's barriers on GaN are 2.3 eV for holes and 0.1 for electrons, against a measured 1.2 and 2.8 (Supardan and colleagues, 2019)."], "quench_ps": 13.8, "partly_crystallised": false, "strongest_bragg_peak_of_the_cations": 0.364, "barriers_ev": {"electrons": -0.4, "holes": 0.917}, "r2scan_gap_at_one_k_point_ev": 1.339, "largest_force_left_ev_angstrom": 0.357, "structure_from_learned_potential": {"lattice_angstrom": [[9.228, 5.328, 0.0], [-9.228, 5.328, 0.0], [0.0, 0.0, 45.727]], "sites_fractional": [["Si", 0.002, 0.5031, 0.6016], ["Si", 0.1632, 0.8308, 0.5983], ["Si", 0.998, 0.9949, 0.5993], ["Si", 0.1656, 0.3318, 0.5995], ["Si", 0.3392, 0.6754, 0.599], ["Si", 0.3306, 0.167, 0.6001], ["Si", 0.4997, 0.5049, 0.5994], ["Si", 0.6678, 0.8362, 0.5984], ["Si", 0.4997, 0.0039, 0.6026], ["Si", 0.6647, 0.3356, 0.602], ["Si", 0.8299, 0.6667, 0.6], ["Si", 0.8336, 0.1647, 0.6015], ["C", 0.1676, 0.6671, 0.5857], ["C", 0.332, 0.001, 0.5867], ["C", 0.165, 0.1655, 0.5861], ["C", 0.3321, 0.5017, 0.5862], ["C", 0.5032, 0.8402, 0.5855], ["C", 0.4976, 0.335, 0.5868], ["C", 0.6656, 0.6678, 0.5854], ["C", 0.8348, 0.0006, 0.5854], ["C", 0.6666, 0.1688, 0.5873], ["C", 0.8332, 0.501, 0.587], ["C", 0.9971, 0.8301, 0.5851], ["C", 1.0, 0.3344, 0.5868], ["Si", 0.1665, 0.6663, 0.5444], ["Si", 0.3337, 0.0005, 0.5448], ["Si", 0.1663, 0.1665, 0.5444], ["Si", 0.3329, 0.5001, 0.5445], ["Si", 0.5007, 0.8354, 0.5444], ["Si", 0.4997, 0.3334, 0.5449], ["Si", 0.6665, 0.6666, 0.5441], ["Si", 0.8335, 0.0004, 0.5444], ["Si", 0.6666, 0.167, 0.5455], ["Si", 0.8334, 0.4998, 0.5451], ["Si", 0.9991, 0.8324, 0.5441], ["Si", 0.9996, 0.3336, 0.545], ["C", 0.1667, 0.5, 0.5306], ["C", 0.3333, 0.8333, 0.5306], ["C", 0.1667, 1.0, 0.5306], ["C", 0.3333, 0.3333, 0.5306], ["C", 0.5, 0.6667, 0.5306], ["C", 0.5, 0.1667, 0.5306], ["C", 0.6667, 0.5, 0.5306], ["C", 0.8333, 0.8333, 0.5306], ["C", 0.6667, 1.0, 0.5306], ["C", 0.8333, 0.3333, 0.5306], ["C", 0.0, 0.6667, 0.5306], ["C", 0.0, 0.1667, 0.5306], ["Si", 0.1667, 0.5, 0.4892], ["Si", 0.3333, 0.8333, 0.4892], ["Si", 0.1667, 1.0, 0.4892], ["Si", 0.3333, 0.3333, 0.4892], ["Si", 0.5, 0.6667, 0.4892], ["Si", 0.5, 0.1667, 0.4892], ["Si", 0.6667, 0.5, 0.4892], ["Si", 0.8333, 0.8333, 0.4892], ["Si", 0.6667, 1.0, 0.4892], ["Si", 0.8333, 0.3333, 0.4892], ["Si", 0.0, 0.6667, 0.4892], ["Si", 0.0, 0.1667, 0.4892], ["C", 0.1667, 0.6667, 0.4754], ["C", 0.3333, 0.0, 0.4754], ["C", 0.1667, 0.1667, 0.4754], ["C", 0.3333, 0.5, 0.4754], ["C", 0.5, 0.8333, 0.4754], ["C", 0.5, 0.3333, 0.4754], ["C", 0.6667, 0.6667, 0.4754], ["C", 0.8333, 0.0, 0.4754], ["C", 0.6667, 0.1667, 0.4754], ["C", 0.8333, 0.5, 0.4754], ["C", 0.0, 0.8333, 0.4754], ["C", 0.0, 0.3333, 0.4754], ["Si", 0.1667, 0.6667, 0.4341], ["Si", 0.3333, 0.0, 0.4341], ["Si", 0.1667, 0.1667, 0.4341], ["Si", 0.3333, 0.5, 0.4341], ["Si", 0.5, 0.8333, 0.4341], ["Si", 0.5, 0.3333, 0.4341], ["Si", 0.6667, 0.6667, 0.4341], ["Si", 0.8333, 0.0, 0.4341], ["Si", 0.6667, 0.1667, 0.4341], ["Si", 0.8333, 0.5, 0.4341], ["Si", 0.0, 0.8333, 0.4341], ["Si", 0.0, 0.3333, 0.4341], ["C", 1.0, 0.5, 0.4205], ["C", 0.1667, 0.8333, 0.4205], ["C", 0.0, 0.0, 0.4205], ["C", 0.1667, 0.3333, 0.4205], ["C", 0.3333, 0.6667, 0.4205], ["C", 0.3333, 0.1667, 0.4205], ["C", 0.5, 0.5, 0.4205], ["C", 0.6667, 0.8333, 0.4205], ["C", 0.5, 1.0, 0.4205], ["C", 0.6667, 0.3333, 0.4205], ["C", 0.8333, 0.6667, 0.4205], ["C", 0.8333, 0.1667, 0.4205], ["Si", 1.0, 0.5, 0.3791], ["Si", 0.1667, 0.8333, 0.3791], ["Si", 0.0, 0.0, 0.3791], ["Si", 0.1667, 0.3333, 0.3791], ["Si", 0.3333, 0.6667, 0.3791], ["Si", 0.3333, 0.1667, 0.3791], ["Si", 0.5, 0.5, 0.3791], ["Si", 0.6667, 0.8333, 0.3791], ["Si", 0.5, 1.0, 0.3791], ["Si", 0.6667, 0.3333, 0.3791], ["Si", 0.8333, 0.6667, 0.3791], ["Si", 0.8333, 0.1667, 0.3791], ["C", 0.1667, 0.6667, 0.3653], ["C", 0.3333, 0.0, 0.3653], ["C", 0.1667, 0.1667, 0.3653], ["C", 0.3333, 0.5, 0.3653], ["C", 0.5, 0.8333, 0.3653], ["C", 0.5, 0.3333, 0.3653], ["C", 0.6667, 0.6667, 0.3653], ["C", 0.8333, 0.0, 0.3653], ["C", 0.6667, 0.1667, 0.3653], ["C", 0.8333, 0.5, 0.3653], ["C", 0.0, 0.8333, 0.3653], ["C", 0.0, 0.3333, 0.3653], ["H", 0.1667, 0.6667, 0.3419], ["H", 0.3333, 0.0, 0.3419], ["H", 0.1667, 0.1667, 0.3419], ["H", 0.3333, 0.5, 0.3419], ["H", 0.5, 0.8333, 0.3419], ["H", 0.5, 0.3333, 0.3419], ["H", 0.6667, 0.6667, 0.3419], ["H", 0.8333, 0.0, 0.3419], ["H", 0.6667, 0.1667, 0.3419], ["H", 0.8333, 0.5, 0.3419], ["H", 0.0, 0.8333, 0.3419], ["H", 0.0, 0.3333, 0.3419], ["Si", 0.0058, 0.4961, 0.0006], ["Si", 0.1669, 0.8295, 0.9992], ["Si", 0.0104, 0.0044, 0.9982], ["Si", 0.172, 0.3336, 0.9976], ["Si", 0.3389, 0.6692, 0.9966], ["Si", 0.3494, 0.1741, 0.9958], ["Si", 0.5064, 0.5082, 0.9991], ["Si", 0.6719, 0.8381, 0.998], ["Si", 0.4988, 0.9942, 0.0005], ["Si", 0.6712, 0.3387, 0.004], ["Si", 0.8379, 0.6705, 0.9989], ["Si", 0.8383, 0.1694, 0.0007], ["C", 0.1713, 0.6662, 0.0131], ["C", 0.3353, 0.0008, 0.0126], ["C", 0.1774, 0.1696, 0.0118], ["C", 0.3362, 0.5022, 0.0123], ["C", 0.5043, 0.8327, 0.0135], ["C", 0.5046, 0.3393, 0.0138], ["C", 0.6729, 0.6724, 0.0132], ["C", 0.8399, 0.0024, 0.0127], ["C", 0.6674, 0.1663, 0.0137], ["C", 0.84, 0.5044, 0.0138], ["C", 0.0034, 0.8351, 0.0134], ["C", 0.005, 0.3314, 0.0145], ["Si", 0.1682, 0.6667, 0.0544], ["Si", 0.3329, 0.0002, 0.0543], ["Si", 0.1691, 0.1672, 0.0538], ["Si", 0.3334, 0.5005, 0.054], ["Si", 0.5004, 0.8325, 0.0546], ["Si", 0.4997, 0.334, 0.0551], ["Si", 0.6678, 0.6682, 0.0545], ["Si", 0.8348, 0.0001, 0.0544], ["Si", 0.6665, 0.1665, 0.0554], ["Si", 0.8344, 0.5012, 0.0553], ["Si", 0.0005, 0.8339, 0.0546], ["Si", 0.0016, 0.3328, 0.0551], ["C", 0.1667, 0.5, 0.0687], ["C", 0.3333, 0.8333, 0.0687], ["C", 0.1667, 1.0, 0.0687], ["C", 0.3333, 0.3333, 0.0687], ["C", 0.5, 0.6667, 0.0687], ["C", 0.5, 0.1667, 0.0687], ["C", 0.6667, 0.5, 0.0687], ["C", 0.8333, 0.8333, 0.0687], ["C", 0.6667, 1.0, 0.0687], ["C", 0.8333, 0.3333, 0.0687], ["C", 0.0, 0.6667, 0.0687], ["C", 0.0, 0.1667, 0.0687], ["Si", 0.1667, 0.5, 0.1101], ["Si", 0.3333, 0.8333, 0.1101], ["Si", 0.1667, 1.0, 0.1101], ["Si", 0.3333, 0.3333, 0.1101], ["Si", 0.5, 0.6667, 0.1101], ["Si", 0.5, 0.1667, 0.1101], ["Si", 0.6667, 0.5, 0.1101], ["Si", 0.8333, 0.8333, 0.1101], ["Si", 0.6667, 1.0, 0.1101], ["Si", 0.8333, 0.3333, 0.1101], ["Si", 0.0, 0.6667, 0.1101], ["Si", 0.0, 0.1667, 0.1101], ["C", 0.1667, 0.6667, 0.1239], ["C", 0.3333, 0.0, 0.1239], ["C", 0.1667, 0.1667, 0.1239], ["C", 0.3333, 0.5, 0.1239], ["C", 0.5, 0.8333, 0.1239], ["C", 0.5, 0.3333, 0.1239], ["C", 0.6667, 0.6667, 0.1239], ["C", 0.8333, 0.0, 0.1239], ["C", 0.6667, 0.1667, 0.1239], ["C", 0.8333, 0.5, 0.1239], ["C", 0.0, 0.8333, 0.1239], ["C", 0.0, 0.3333, 0.1239], ["Si", 0.1667, 0.6667, 0.1652], ["Si", 0.3333, 0.0, 0.1652], ["Si", 0.1667, 0.1667, 0.1652], ["Si", 0.3333, 0.5, 0.1652], ["Si", 0.5, 0.8333, 0.1652], ["Si", 0.5, 0.3333, 0.1652], ["Si", 0.6667, 0.6667, 0.1652], ["Si", 0.8333, 0.0, 0.1652], ["Si", 0.6667, 0.1667, 0.1652], ["Si", 0.8333, 0.5, 0.1652], ["Si", 0.0, 0.8333, 0.1652], ["Si", 0.0, 0.3333, 0.1652], ["C", 1.0, 0.5, 0.1788], ["C", 0.1667, 0.8333, 0.1788], ["C", 0.0, 0.0, 0.1788], ["C", 0.1667, 0.3333, 0.1788], ["C", 0.3333, 0.6667, 0.1788], ["C", 0.3333, 0.1667, 0.1788], ["C", 0.5, 0.5, 0.1788], ["C", 0.6667, 0.8333, 0.1788], ["C", 0.5, 1.0, 0.1788], ["C", 0.6667, 0.3333, 0.1788], ["C", 0.8333, 0.6667, 0.1788], ["C", 0.8333, 0.1667, 0.1788], ["Si", 1.0, 0.5, 0.2203], ["Si", 0.1667, 0.8333, 0.2203], ["Si", 0.0, 0.0, 0.2203], ["Si", 0.1667, 0.3333, 0.2203], ["Si", 0.3333, 0.6667, 0.2203], ["Si", 0.3333, 0.1667, 0.2203], ["Si", 0.5, 0.5, 0.2203], ["Si", 0.6667, 0.8333, 0.2203], ["Si", 0.5, 1.0, 0.2203], ["Si", 0.6667, 0.3333, 0.2203], ["Si", 0.8333, 0.6667, 0.2203], ["Si", 0.8333, 0.1667, 0.2203], ["C", 0.1667, 0.6667, 0.234], ["C", 0.3333, 0.0, 0.234], ["C", 0.1667, 0.1667, 0.234], ["C", 0.3333, 0.5, 0.234], ["C", 0.5, 0.8333, 0.234], ["C", 0.5, 0.3333, 0.234], ["C", 0.6667, 0.6667, 0.234], ["C", 0.8333, 0.0, 0.234], ["C", 0.6667, 0.1667, 0.234], ["C", 0.8333, 0.5, 0.234], ["C", 0.0, 0.8333, 0.234], ["C", 0.0, 0.3333, 0.234], ["H", 0.1667, 0.6667, 0.2574], ["H", 0.3333, 0.0, 0.2574], ["H", 0.1667, 0.1667, 0.2574], ["H", 0.3333, 0.5, 0.2574], ["H", 0.5, 0.8333, 0.2574], ["H", 0.5, 0.3333, 0.2574], ["H", 0.6667, 0.6667, 0.2574], ["H", 0.8333, 0.0, 0.2574], ["H", 0.6667, 0.1667, 0.2574], ["H", 0.8333, 0.5, 0.2574], ["H", 0.0, 0.8333, 0.2574], ["H", 0.0, 0.3333, 0.2574], ["Sm", 0.7891, 0.2636, 0.7327], ["O", 0.8274, 0.7914, 0.8479], ["O", 0.9776, 0.6922, 0.7548], ["Sm", 0.2069, 0.5206, 0.6591], ["O", 0.2628, 0.9959, 0.7616], ["O", 0.6698, 0.8343, 0.6345], ["O", 0.0017, 0.9833, 0.6348], ["O", 0.1559, 0.8189, 0.9636], ["N", 0.8804, 0.4835, 0.7029], ["O", 0.7487, 0.5804, 0.801], ["Sm", 0.4446, 0.6143, 0.8581], ["Sm", 0.0815, 0.5762, 0.8614], ["O", 0.1406, 0.116, 0.7027], ["N", 0.0111, 0.5126, 0.6397], ["Sm", 0.1925, 0.1236, 0.7978], ["O", 0.3753, 0.6934, 0.8198], ["Lu", 0.7611, 0.9121, 0.7306], ["Lu", 0.4915, 0.3515, 0.6611], ["O", 0.3249, 0.1676, 0.6372], ["O", 0.59, 0.801, 0.6956], ["O", 0.6663, 0.3567, 0.7564], ["O", 0.2178, 0.4798, 0.8638], ["Lu", 0.485, 0.1146, 0.7721], ["O", 0.3587, 0.9389, 0.9077], ["Sm", 0.0177, 0.1351, 0.6642], ["Sm", 0.0608, 0.9095, 0.861], ["N", 0.3218, 0.4086, 0.7581], ["O", 0.1937, 0.8056, 0.8499], ["N", 0.9622, 0.0218, 0.7604], ["Sm", 0.4984, 0.8467, 0.9296], ["N", 0.9761, 0.3642, 0.7604], ["O", 0.5244, 0.8393, 0.8754], ["Lu", 0.0834, 0.9221, 0.7315], ["O", 0.6792, 0.739, 0.8994], ["O", 0.5183, 0.5198, 0.9642], ["Sm", 0.0962, 0.5914, 0.7332], ["O", 0.0832, 0.575, 0.8109], ["N", 0.0947, 0.2569, 0.8097], ["Sm", 0.4962, 0.3948, 0.9283], ["O", 0.555, 0.1873, 0.8574], ["Lu", 0.7511, 0.6029, 0.8756], ["O", 0.6611, 0.0522, 0.7591], ["Sm", 0.9804, 0.6822, 0.6676], ["O", 0.8505, 0.1674, 0.8479], ["Sm", 0.9292, 0.5606, 0.9326], ["Sm", 0.228, 0.993, 0.9348], ["Lu", 0.2046, 0.8037, 0.8003], ["O", 0.8474, 0.4817, 0.8501], ["O", 0.6992, 0.0956, 0.9115], ["Sm", 0.9884, 0.2334, 0.931], ["O", 0.9846, 0.4102, 0.9015], ["O", 0.0625, 0.8894, 0.8101], ["Lu", 0.6711, 0.6917, 0.6671], ["O", 0.3542, 0.6872, 0.9615], ["O", 0.9964, 0.4755, 0.9658], ["Sm", 0.3017, 0.9781, 0.6623], ["O", 0.1693, 0.3266, 0.6365], ["O", 0.1509, 0.8225, 0.6344], ["N", 0.6575, 0.3454, 0.6394], ["O", 0.3129, 0.6888, 0.7583], ["Lu", 0.8809, 0.1387, 0.7947], ["Lu", 0.6468, 0.1977, 0.946], ["Lu", 0.8397, 0.8059, 0.7974], ["O", 0.7343, 0.9231, 0.8128], ["Sm", 0.8434, 0.8435, 0.9325], ["O", 0.4321, 0.9633, 0.8058], ["O", 0.1638, 0.8153, 0.6982], ["O", 0.8561, 0.779, 0.7019], ["O", 0.4407, 0.2418, 0.7994], ["Lu", 0.7663, 0.5722, 0.7282], ["O", 0.8437, 0.6715, 0.963], ["Lu", 0.7618, 0.9433, 0.8679], ["Lu", 0.2322, 0.4838, 0.7969], ["N", 0.8387, 0.1534, 0.6388], ["O", 0.2074, 0.4849, 0.7062], ["Sm", 0.1186, 0.268, 0.7362], ["N", 0.49, 0.0017, 0.6405], ["Sm", 0.5298, 0.8302, 0.7882], ["O", 0.5033, 0.5182, 0.6362], ["O", 0.5035, 0.9916, 0.9647], ["Lu", 0.4448, 0.2954, 0.8457], ["Lu", 0.4281, 0.6026, 0.7296], ["O", 0.3546, 0.6883, 0.6344], ["O", 0.8267, 0.1212, 0.6992], ["Sm", 0.7625, 0.2752, 0.8785], ["Sm", 0.8611, 0.4687, 0.7989], ["O", 0.0179, 0.005, 0.9622], ["O", 0.5702, 0.5065, 0.6976], ["N", 0.6331, 0.7127, 0.758], ["Sm", 0.5306, 0.4638, 0.7814], ["O", 0.1609, 0.3243, 0.9622], ["N", 0.9694, 0.0464, 0.8965], ["O", 0.8263, 0.1754, 0.9651], ["N", 0.3896, 0.1884, 0.9584], ["Sm", 0.8261, 0.3327, 0.6621], ["Sm", 0.4207, 0.9573, 0.8608], ["O", 0.8224, 0.6749, 0.6362], ["O", 0.4311, 0.4755, 0.821], ["O", 0.9614, 0.7306, 0.8992], ["O", 0.5115, 0.4594, 0.8794], ["Sm", 0.0898, 0.2426, 0.8584], ["Lu", 0.6494, 0.9777, 0.6627], ["N", 0.7019, 0.3943, 0.9185], ["O", 0.6773, 0.8476, 0.962], ["N", 0.2257, 0.1357, 0.8497]]}, "structure_after_r2scan": {"lattice_angstrom": [[9.228, 5.328, 0.0], [-9.228, 5.328, 0.0], [0.0, 0.0, 45.727]], "sites_fractional": [["Si", 0.9985, 0.5001, 0.6006], ["Si", 0.1619, 0.8297, 0.5982], ["Si", 0.9958, 0.9921, 0.598], ["Si", 0.1631, 0.3302, 0.5985], ["Si", 0.3379, 0.6767, 0.5984], ["Si", 0.3268, 0.1649, 0.5995], ["Si", 0.4958, 0.5036, 0.599], ["Si", 0.6653, 0.8339, 0.598], ["Si", 0.4991, 0.0054, 0.6031], ["Si", 0.6617, 0.3371, 0.6014], ["Si", 0.827, 0.6663, 0.599], ["Si", 0.8314, 0.1614, 0.6009], ["C", 0.1655, 0.666, 0.5854], ["C", 0.3307, 0.9998, 0.5867], ["C", 0.1623, 0.1639, 0.5854], ["C", 0.3296, 0.5016, 0.586], ["C", 0.5025, 0.8411, 0.5854], ["C", 0.4941, 0.3339, 0.5864], ["C", 0.6621, 0.666, 0.585], ["C", 0.8323, 0.9978, 0.585], ["C", 0.6655, 0.1696, 0.5875], ["C", 0.8311, 0.5008, 0.5865], ["C", 0.9961, 0.8284, 0.5846], ["C", 0.9972, 0.3319, 0.5863], ["Si", 0.166, 0.6661, 0.5443], ["Si", 0.3336, 0.0001, 0.5448], ["Si", 0.1659, 0.1661, 0.5441], ["Si", 0.3325, 0.5002, 0.5443], ["Si", 0.5007, 0.8358, 0.5444], ["Si", 0.499, 0.3333, 0.5447], ["Si", 0.6658, 0.6663, 0.5439], ["Si", 0.833, 0.9998, 0.5441], ["Si", 0.6664, 0.167, 0.5455], ["Si", 0.8331, 0.4998, 0.5449], ["Si", 0.9991, 0.832, 0.5438], ["Si", 0.999, 0.333, 0.5448], ["C", 0.1667, 0.5, 0.5306], ["C", 0.3333, 0.8333, 0.5306], ["C", 0.1667, 1.0, 0.5306], ["C", 0.3333, 0.3333, 0.5306], ["C", 0.5, 0.6667, 0.5306], ["C", 0.5, 0.1667, 0.5306], ["C", 0.6667, 0.5, 0.5306], ["C", 0.8333, 0.8333, 0.5306], ["C", 0.6667, 1.0, 0.5306], ["C", 0.8333, 0.3333, 0.5306], ["C", 0.0, 0.6667, 0.5306], ["C", 0.0, 0.1667, 0.5306], ["Si", 0.1667, 0.5, 0.4892], ["Si", 0.3333, 0.8333, 0.4892], ["Si", 0.1667, 1.0, 0.4892], ["Si", 0.3333, 0.3333, 0.4892], ["Si", 0.5, 0.6667, 0.4892], ["Si", 0.5, 0.1667, 0.4892], ["Si", 0.6667, 0.5, 0.4892], ["Si", 0.8333, 0.8333, 0.4892], ["Si", 0.6667, 1.0, 0.4892], ["Si", 0.8333, 0.3333, 0.4892], ["Si", 0.0, 0.6667, 0.4892], ["Si", 0.0, 0.1667, 0.4892], ["C", 0.1667, 0.6667, 0.4754], ["C", 0.3333, 0.0, 0.4754], ["C", 0.1667, 0.1667, 0.4754], ["C", 0.3333, 0.5, 0.4754], ["C", 0.5, 0.8333, 0.4754], ["C", 0.5, 0.3333, 0.4754], ["C", 0.6667, 0.6667, 0.4754], ["C", 0.8333, 0.0, 0.4754], ["C", 0.6667, 0.1667, 0.4754], ["C", 0.8333, 0.5, 0.4754], ["C", 0.0, 0.8333, 0.4754], ["C", 0.0, 0.3333, 0.4754], ["Si", 0.1667, 0.6667, 0.4341], ["Si", 0.3333, 0.0, 0.4341], ["Si", 0.1667, 0.1667, 0.4341], ["Si", 0.3333, 0.5, 0.4341], ["Si", 0.5, 0.8333, 0.4341], ["Si", 0.5, 0.3333, 0.4341], ["Si", 0.6667, 0.6667, 0.4341], ["Si", 0.8333, 0.0, 0.4341], ["Si", 0.6667, 0.1667, 0.4341], ["Si", 0.8333, 0.5, 0.4341], ["Si", 0.0, 0.8333, 0.4341], ["Si", 0.0, 0.3333, 0.4341], ["C", 1.0, 0.5, 0.4205], ["C", 0.1667, 0.8333, 0.4205], ["C", 0.0, 0.0, 0.4205], ["C", 0.1667, 0.3333, 0.4205], ["C", 0.3333, 0.6667, 0.4205], ["C", 0.3333, 0.1667, 0.4205], ["C", 0.5, 0.5, 0.4205], ["C", 0.6667, 0.8333, 0.4205], ["C", 0.5, 1.0, 0.4205], ["C", 0.6667, 0.3333, 0.4205], ["C", 0.8333, 0.6667, 0.4205], ["C", 0.8333, 0.1667, 0.4205], ["Si", 1.0, 0.5, 0.3791], ["Si", 0.1667, 0.8333, 0.3791], ["Si", 0.0, 0.0, 0.3791], ["Si", 0.1667, 0.3333, 0.3791], ["Si", 0.3333, 0.6667, 0.3791], ["Si", 0.3333, 0.1667, 0.3791], ["Si", 0.5, 0.5, 0.3791], ["Si", 0.6667, 0.8333, 0.3791], ["Si", 0.5, 1.0, 0.3791], ["Si", 0.6667, 0.3333, 0.3791], ["Si", 0.8333, 0.6667, 0.3791], ["Si", 0.8333, 0.1667, 0.3791], ["C", 0.1667, 0.6667, 0.3653], ["C", 0.3333, 0.0, 0.3653], ["C", 0.1667, 0.1667, 0.3653], ["C", 0.3333, 0.5, 0.3653], ["C", 0.5, 0.8333, 0.3653], ["C", 0.5, 0.3333, 0.3653], ["C", 0.6667, 0.6667, 0.3653], ["C", 0.8333, 0.0, 0.3653], ["C", 0.6667, 0.1667, 0.3653], ["C", 0.8333, 0.5, 0.3653], ["C", 0.0, 0.8333, 0.3653], ["C", 0.0, 0.3333, 0.3653], ["H", 0.1667, 0.6667, 0.3419], ["H", 0.3333, 0.0, 0.3419], ["H", 0.1667, 0.1667, 0.3419], ["H", 0.3333, 0.5, 0.3419], ["H", 0.5, 0.8333, 0.3419], ["H", 0.5, 0.3333, 0.3419], ["H", 0.6667, 0.6667, 0.3419], ["H", 0.8333, 0.0, 0.3419], ["H", 0.6667, 0.1667, 0.3419], ["H", 0.8333, 0.5, 0.3419], ["H", 0.0, 0.8333, 0.3419], ["H", 0.0, 0.3333, 0.3419], ["Si", 0.0077, 0.4936, 0.0005], ["Si", 0.1625, 0.8256, 0.9999], ["Si", 0.0083, 0.0035, 0.9985], ["Si", 0.1772, 0.3335, 0.9988], ["Si", 0.3347, 0.6651, 0.9983], ["Si", 0.3464, 0.1691, 0.9961], ["Si", 0.5057, 0.5087, 0.9998], ["Si", 0.6674, 0.8357, 0.999], ["Si", 0.492, 0.988, 0.0006], ["Si", 0.669, 0.3376, 0.008], ["Si", 0.8349, 0.6721, 0.9993], ["Si", 0.8349, 0.167, 0.9996], ["C", 0.1683, 0.6636, 0.0138], ["C", 0.3317, 0.9972, 0.0129], ["C", 0.1764, 0.1673, 0.0123], ["C", 0.3366, 0.5013, 0.0136], ["C", 0.5011, 0.8305, 0.0142], ["C", 0.5023, 0.3374, 0.0138], ["C", 0.6707, 0.6713, 0.014], ["C", 0.8372, 0.0018, 0.0125], ["C", 0.6642, 0.1647, 0.0128], ["C", 0.8396, 0.5029, 0.0129], ["C", 0.0013, 0.8345, 0.0138], ["C", 0.0041, 0.3279, 0.0139], ["Si", 0.1675, 0.666, 0.0548], ["Si", 0.3317, 0.999, 0.0544], ["Si", 0.1687, 0.1662, 0.054], ["Si", 0.3337, 0.5007, 0.0545], ["Si", 0.4993, 0.8318, 0.0549], ["Si", 0.4989, 0.3338, 0.0556], ["Si", 0.6674, 0.6685, 0.0548], ["Si", 0.8348, 0.0003, 0.0543], ["Si", 0.6659, 0.1658, 0.0558], ["Si", 0.8349, 0.5015, 0.0556], ["Si", 0.0, 0.8342, 0.0547], ["Si", 0.0017, 0.3318, 0.0549], ["C", 0.1667, 0.5, 0.0687], ["C", 0.3333, 0.8333, 0.0687], ["C", 0.1667, 1.0, 0.0687], ["C", 0.3333, 0.3333, 0.0687], ["C", 0.5, 0.6667, 0.0687], ["C", 0.5, 0.1667, 0.0687], ["C", 0.6667, 0.5, 0.0687], ["C", 0.8333, 0.8333, 0.0687], ["C", 0.6667, 1.0, 0.0687], ["C", 0.8333, 0.3333, 0.0687], ["C", 0.0, 0.6667, 0.0687], ["C", 0.0, 0.1667, 0.0687], ["Si", 0.1667, 0.5, 0.1101], ["Si", 0.3333, 0.8333, 0.1101], ["Si", 0.1667, 1.0, 0.1101], ["Si", 0.3333, 0.3333, 0.1101], ["Si", 0.5, 0.6667, 0.1101], ["Si", 0.5, 0.1667, 0.1101], ["Si", 0.6667, 0.5, 0.1101], ["Si", 0.8333, 0.8333, 0.1101], ["Si", 0.6667, 1.0, 0.1101], ["Si", 0.8333, 0.3333, 0.1101], ["Si", 0.0, 0.6667, 0.1101], ["Si", 0.0, 0.1667, 0.1101], ["C", 0.1667, 0.6667, 0.1239], ["C", 0.3333, 0.0, 0.1239], ["C", 0.1667, 0.1667, 0.1239], ["C", 0.3333, 0.5, 0.1239], ["C", 0.5, 0.8333, 0.1239], ["C", 0.5, 0.3333, 0.1239], ["C", 0.6667, 0.6667, 0.1239], ["C", 0.8333, 0.0, 0.1239], ["C", 0.6667, 0.1667, 0.1239], ["C", 0.8333, 0.5, 0.1239], ["C", 0.0, 0.8333, 0.1239], ["C", 0.0, 0.3333, 0.1239], ["Si", 0.1667, 0.6667, 0.1652], ["Si", 0.3333, 0.0, 0.1652], ["Si", 0.1667, 0.1667, 0.1652], ["Si", 0.3333, 0.5, 0.1652], ["Si", 0.5, 0.8333, 0.1652], ["Si", 0.5, 0.3333, 0.1652], ["Si", 0.6667, 0.6667, 0.1652], ["Si", 0.8333, 0.0, 0.1652], ["Si", 0.6667, 0.1667, 0.1652], ["Si", 0.8333, 0.5, 0.1652], ["Si", 0.0, 0.8333, 0.1652], ["Si", 0.0, 0.3333, 0.1652], ["C", 1.0, 0.5, 0.1788], ["C", 0.1667, 0.8333, 0.1788], ["C", 0.0, 0.0, 0.1788], ["C", 0.1667, 0.3333, 0.1788], ["C", 0.3333, 0.6667, 0.1788], ["C", 0.3333, 0.1667, 0.1788], ["C", 0.5, 0.5, 0.1788], ["C", 0.6667, 0.8333, 0.1788], ["C", 0.5, 1.0, 0.1788], ["C", 0.6667, 0.3333, 0.1788], ["C", 0.8333, 0.6667, 0.1788], ["C", 0.8333, 0.1667, 0.1788], ["Si", 1.0, 0.5, 0.2203], ["Si", 0.1667, 0.8333, 0.2203], ["Si", 0.0, 0.0, 0.2203], ["Si", 0.1667, 0.3333, 0.2203], ["Si", 0.3333, 0.6667, 0.2203], ["Si", 0.3333, 0.1667, 0.2203], ["Si", 0.5, 0.5, 0.2203], ["Si", 0.6667, 0.8333, 0.2203], ["Si", 0.5, 1.0, 0.2203], ["Si", 0.6667, 0.3333, 0.2203], ["Si", 0.8333, 0.6667, 0.2203], ["Si", 0.8333, 0.1667, 0.2203], ["C", 0.1667, 0.6667, 0.234], ["C", 0.3333, 0.0, 0.234], ["C", 0.1667, 0.1667, 0.234], ["C", 0.3333, 0.5, 0.234], ["C", 0.5, 0.8333, 0.234], ["C", 0.5, 0.3333, 0.234], ["C", 0.6667, 0.6667, 0.234], ["C", 0.8333, 0.0, 0.234], ["C", 0.6667, 0.1667, 0.234], ["C", 0.8333, 0.5, 0.234], ["C", 0.0, 0.8333, 0.234], ["C", 0.0, 0.3333, 0.234], ["H", 0.1667, 0.6667, 0.2574], ["H", 0.3333, 0.0, 0.2574], ["H", 0.1667, 0.1667, 0.2574], ["H", 0.3333, 0.5, 0.2574], ["H", 0.5, 0.8333, 0.2574], ["H", 0.5, 0.3333, 0.2574], ["H", 0.6667, 0.6667, 0.2574], ["H", 0.8333, 0.0, 0.2574], ["H", 0.6667, 0.1667, 0.2574], ["H", 0.8333, 0.5, 0.2574], ["H", 0.0, 0.8333, 0.2574], ["H", 0.0, 0.3333, 0.2574], ["Sm", 0.7835, 0.2492, 0.733], ["O", 0.8147, 0.7748, 0.8489], ["O", 0.955, 0.692, 0.7536], ["Sm", 0.2094, 0.5221, 0.6586], ["O", 0.2549, 0.9671, 0.7591], ["O", 0.6651, 0.8289, 0.6342], ["O", 0.9977, 0.9723, 0.6334], ["O", 0.1461, 0.8075, 0.9645], ["N", 0.8697, 0.4698, 0.7046], ["O", 0.7336, 0.5539, 0.8052], ["Sm", 0.4525, 0.6084, 0.8597], ["Sm", 0.1083, 0.5653, 0.8593], ["O", 0.1634, 0.0939, 0.6989], ["N", 0.0028, 0.5016, 0.6387], ["Sm", 0.1819, 0.0987, 0.794], ["O", 0.3168, 0.6453, 0.8225], ["Lu", 0.7477, 0.9045, 0.7321], ["Lu", 0.478, 0.3456, 0.6603], ["O", 0.3165, 0.1638, 0.6362], ["O", 0.577, 0.7891, 0.6964], ["O", 0.6509, 0.3262, 0.7585], ["O", 0.2411, 0.4658, 0.8786], ["Lu", 0.4741, 0.0853, 0.7716], ["O", 0.3154, 0.8885, 0.9058], ["Sm", 0.0186, 0.127, 0.663], ["Sm", 0.0572, 0.8885, 0.8614], ["N", 0.3102, 0.3929, 0.7563], ["O", 0.1961, 0.7947, 0.8488], ["N", 0.9646, 0.0082, 0.7579], ["Sm", 0.4786, 0.8228, 0.9295], ["N", 0.977, 0.3351, 0.7608], ["O", 0.5343, 0.8531, 0.8602], ["Lu", 0.0725, 0.9043, 0.7299], ["O", 0.6394, 0.7376, 0.8996], ["O", 0.519, 0.5221, 0.965], ["Sm", 0.0889, 0.5892, 0.7342], ["O", 0.0479, 0.5425, 0.8087], ["N", 0.0964, 0.2381, 0.8115], ["Sm", 0.4765, 0.3898, 0.9283], ["O", 0.5967, 0.2226, 0.846], ["Lu", 0.7522, 0.5968, 0.8776], ["O", 0.6503, 0.0215, 0.7594], ["Sm", 0.9707, 0.6726, 0.6661], ["O", 0.8466, 0.1728, 0.8431], ["Sm", 0.9339, 0.5709, 0.9341], ["Sm", 0.2134, 0.9814, 0.9342], ["Lu", 0.1927, 0.7739, 0.8008], ["O", 0.8638, 0.4989, 0.8567], ["O", 0.6225, 0.0742, 0.9083], ["Sm", 0.011, 0.2653, 0.934], ["O", 0.9874, 0.4197, 0.9028], ["O", 0.0553, 0.868, 0.8102], ["Lu", 0.6615, 0.683, 0.6668], ["O", 0.3391, 0.6721, 0.9632], ["O", 0.0064, 0.4693, 0.9657], ["Sm", 0.2949, 0.9779, 0.6653], ["O", 0.1673, 0.3233, 0.6353], ["O", 0.1517, 0.8212, 0.6344], ["N", 0.6514, 0.3533, 0.6387], ["O", 0.307, 0.6726, 0.7608], ["Lu", 0.8863, 0.1296, 0.7938], ["Lu", 0.6239, 0.1849, 0.9458], ["Lu", 0.8362, 0.7763, 0.7947], ["O", 0.7494, 0.9119, 0.8109], ["Sm", 0.8307, 0.8539, 0.9314], ["O", 0.4199, 0.9411, 0.8062], ["O", 0.1563, 0.7896, 0.6993], ["O", 0.8464, 0.7628, 0.6998], ["O", 0.4247, 0.2149, 0.7979], ["Lu", 0.7565, 0.5658, 0.7272], ["O", 0.8371, 0.6761, 0.9639], ["Lu", 0.7604, 0.9408, 0.8616], ["Lu", 0.2068, 0.455, 0.7931], ["N", 0.8336, 0.142, 0.6382], ["O", 0.2059, 0.4829, 0.7066], ["Sm", 0.116, 0.2518, 0.7315], ["N", 0.4936, 0.0102, 0.6414], ["Sm", 0.5183, 0.8015, 0.7942], ["O", 0.4921, 0.5144, 0.6359], ["O", 0.489, 0.9786, 0.965], ["Lu", 0.4465, 0.2959, 0.843], ["Lu", 0.4229, 0.5963, 0.7293], ["O", 0.3561, 0.698, 0.6337], ["O", 0.822, 0.1004, 0.6994], ["Sm", 0.7677, 0.2709, 0.8804], ["Sm", 0.8085, 0.4049, 0.8093], ["O", 0.0183, 0.0079, 0.9625], ["O", 0.5548, 0.4974, 0.6977], ["N", 0.6305, 0.6941, 0.7579], ["Sm", 0.522, 0.4422, 0.7787], ["O", 0.1905, 0.333, 0.9634], ["N", 0.9432, 0.0583, 0.896], ["O", 0.8158, 0.1724, 0.9637], ["N", 0.3912, 0.181, 0.9587], ["Sm", 0.8106, 0.3188, 0.6615], ["Sm", 0.4253, 0.9798, 0.8611], ["O", 0.813, 0.6735, 0.6348], ["O", 0.4255, 0.4677, 0.8197], ["O", 0.9476, 0.7508, 0.9037], ["O", 0.5253, 0.4511, 0.8777], ["Sm", 0.1014, 0.2339, 0.8618], ["Lu", 0.6438, 0.9679, 0.6626], ["N", 0.6956, 0.3927, 0.9215], ["O", 0.6638, 0.8447, 0.9633], ["N", 0.243, 0.1216, 0.8565]]}, "definitions": "The barrier for holes is the channel's valence edge less the insulator's, and that for electrons is the insulator's conduction edge less the channel's. By our own rule, the glass's valence edge passes over one filled level for every 20 anions, which in oxides usually puts it 0.2 to 0.7 eV under the highest, and with nitrogen can put it further. Its conduction edge passes over up to as many empty levels that are spread over fewer than ten atoms.", "run_times": ["r²SCAN and HSE06 on the channel's crystal in our DFT code (8 atoms): 8 s on 16 vCPUs (Intel Xeon).", "melt, quench and vibrations of the glass with PET-MAD, 6 runs (99 atoms): 1,732 to 2,058 s each on 4 vCPUs (AMD EPYC).", "r²SCAN relaxation of the glass in our DFT code, 6 runs (99 atoms): 402 to 1,537 s each on 16 vCPUs (Intel Xeon).", "levels of the glass in our DFT code, once with HSE06 and twice with dielectric-dependent PBE0, 6 runs (99 atoms): 718 to 1,061 s each on 16 vCPUs (Intel Xeon).", "melt and quench of the insulator on the channel with PET-MAD, 10 runs (273 atoms): 756 to 3,607 s each on 16 vCPUs (AMD EPYC, Intel Xeon).", "r²SCAN relaxation of the stack in our DFT code, 10 runs (369 atoms): 290 to 799 s each on 16 vCPUs (Intel Xeon)."]}